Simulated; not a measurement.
{"formula": "ScNiPt4Ga2", "space_group": "P4/mmm", "property": "magnetic ground state among collinear orders", "method": {"name": "r²SCAN", "program": "dft", "known_error": "On metals of V to Ni other than oxides and halides in our tests, it told rightly whether a magnet has a net moment or is an antiferromagnet in 82 of 96, made strong magnets' net moments 14% too large on average, and gave moments to 13 of 22 that have no magnetic order. Its competing phases and elements may have used any of our builds. Put on one zero, their energies agreed within 0.13 meV per atom in nine of ten, but about one magnetic run in fifty ended in another state."}, "notes": ["The moments are spins alone, and a site's is that within a sphere whose radius is about 0.4 of its atom's shortest bond.", "The values with spin–orbit coupling rest on a further run, with no atom moved and the spins started along c. All the others leave it out.", "The polarisation is averaged over about 0.1 eV.", "Moments that are too large can reverse the polarisation's sign, as they do in iron.", "In our tests r²SCAN made most magnetic metals' net moments too large, a few by over half. A weak moment can be several times too large, and even a large one may not be real."], "caution": "Some of these results are doubtful; see the notes after them.", "structure": {"cell": {"a": 4.019, "c": 7.279}, "sites": [["Sc", "1a", 0, 0, 0], ["Ni", "1d", 0.5, 0.5, 0.5], ["Pt", "4i", 0, 0.5, 0.2591], ["Ga", "1b", 0, 0, 0.5], ["Ga", "1c", 0.5, 0.5, 0]], "relaxed_in": "r²SCAN", "starting_structure": "a calculated one from the Open Quantum Materials Database"}, "values": {"magnetic_order": "ferromagnetic", "kind_of_order_is_decided_in_this_method": false, "net_moment_μB_per_formula_unit": 0.37, "magnetisation_T": 0.037, "site_moments_μB": {"Ni": 0.34}, "spin_polarisation_at_fermi_level_percent": 11, "with_spin_orbit": {"sizes_of_spin_moments_μB": {"Ni": 0.09}, "net_spin_moment_μB_per_formula_unit": 0.09}, "without_it_on_the_same_k_points": {"sizes_of_spin_moments_μB": {"Ni": 0.17}, "net_spin_moment_μB_per_formula_unit": 0.17}, "list_of_orders": [{"order": "spins opposed in half of the Ni–Ni pairs at 4.02 Å", "energy_meV_per_magnetic_atom": -1.2}, {"order": "parallel spins", "energy_meV_per_magnetic_atom": 0}, {"order": "no moments", "energy_meV_per_magnetic_atom": 7.4}]}, "ground_state": {"method": "r²SCAN", "program": "dft", "energy_above_hull_meV_per_atom": 82}, "notes_on_the_results": {"notes": ["By their coarse meshes of k-points, the list's energies can be several meV off.", "The magnetic order is undecided, since the lowest states are too close to rank with confidence. One of them has opposed spins and no net moment, and the values are for another. DFT often gives a metal weak moments that the real one lacks, so this one's may not be real.", "This is the lowest state found from seven collinear starts. The list's distances and energies, per Ni, are from rougher runs with fewer k-points, on the structure relaxed from parallel spins. With the full k-points, and relaxed only where that promised a gain, the best other state lies 1.5 meV per Ni higher.", "Its states at the Fermi level have no value with spin–orbit coupling, since the ground state and the further runs with it and without it don't all have the same net moment, which may or may not be the coupling's doing."]}}